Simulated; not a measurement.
{"formula": "Ca2GeO4", "space_group": "Pnma", "property": "electronic permittivity and Born charges", "method": {"name": "HSE06 perturbation theory, with the ions held, on the structure from r²SCAN", "program": "dft", "known_error": "In our tests of HSE06 on 19 crystals without moments, the electronic permittivity was typically 2% from the measured one, and at worst 35% too low."}, "notes": ["The indices and the reflectance, at normal incidence, hold well below the gap and above the vibrations, and the polarisability is by Clausius and Mossotti's relation. A single permittivity is a mean over directions, and the single index and the reflectance follow from the mean electronic permittivity. The principal indices are listed lowest first, and the birefringence is their spread.", "Tensors have x along a and y in the plane of a and b, and a Born tensor is that of the atom at its site's listed position, with a row for each direction of the field. An element's sites are numbered in the structure's order.", "The structure's stability wasn't tested in HSE06.", "The remaining notes are on the crystal's structure and ground state.", "The gap in r²SCAN is typically 20 to 30% too narrow, by our tests."], "caution": "The crystal's structure or ground state is in some doubt; see the notes after the results.", "structure": {"cell": {"a": 11.388, "b": 6.777, "c": 5.238}, "sites": [["Ca", "4a", 0, 0, 0], ["Ca", "4c", 0.2204, 0.25, 0.4923], ["Ge", "4c", 0.4039, 0.25, 0.9303], ["O", "4c", 0.0462, 0.25, 0.7125], ["O", "4c", 0.4072, 0.25, 0.2633], ["O", "8d", 0.1637, 0.5438, 0.2837]], "relaxed_in": "r²SCAN", "starting_structure": "a measured one from the Crystallography Open Database"}, "values": {"electronic_permittivity": 2.86, "refractive_index": 1.69, "principal_refractive_indices": [1.669, 1.691, 1.717], "birefringence": 0.048, "reflectance_below_the_gap": 0.066, "electronic_polarisability_Å3_per_formula_unit": 9.25, "electronic_permittivity_tensor": [[2.79, 0, 0], [0, 2.86, 0], [0, 0, 2.95]], "born_charges_e": [{"site": "Ca1", "mean": 2.3, "tensor": [[1.95, -0.41, 0.13], [-0.38, 2.36, -0.29], [0, -0.04, 2.59]]}, {"site": "Ca2", "mean": 2.38, "tensor": [[2.66, 0, 0.06], [0, 2.39, 0], [-0.07, 0, 2.1]]}, {"site": "Ge", "mean": 2.91, "tensor": [[2.65, 0, 0.02], [0, 2.89, 0], [-0.03, 0, 3.19]]}, {"site": "O1", "mean": -1.93, "tensor": [[-2.25, 0, -0.1], [0, -1.7, 0], [0.01, 0, -1.84]]}, {"site": "O2", "mean": -1.91, "tensor": [[-1.54, 0, -0.04], [0, -1.6, 0], [-0.08, 0, -2.6]]}, {"site": "O3", "mean": -1.87, "tensor": [[-1.73, 0.25, 0.09], [0.23, -2.17, -0.06], [0.02, 0.01, -1.72]]}]}, "ground_state": {"method": "r²SCAN", "program": "dft", "energy_above_hull_meV_per_atom": 0, "magnetic_order": "none"}, "notes_on_the_results": {"notes": ["The remaining notes are on the crystal's structure and ground state.", "Learned potentials relaxed some other structures of this formula and put them higher, and DFT didn't calculate them, so one may still be lower."]}, "run_times": {"this_property": ["HSE06 single point (28 atoms, 8 k-points): 38 s on 16 vCPUs (AMD EPYC).", "HSE06 DFPT permittivity and Born charges with their ground state (28 atoms, 8 k-points): 16 min on 16 vCPUs (Intel Xeon).", "Together these used 4.5 vCPU-hours."]}}